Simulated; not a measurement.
{"formula": "SrCoIO6", "space_group": "P312", "property": "effective masses", "method": {"name": "r²SCAN without spin–orbit coupling or phonons, as the bare bands' conductivity masses, averaged over each edge's carriers at 300 K", "program": "The DFT code and BoltzTraP2 26.3.1"}, "notes": ["A carrier's mass is the harmonic mean over directions.", "The distance to the next band is the least at one k-point, among the states within 0.1 eV of the edge.", "Spin–orbit coupling on its heavy atoms can change the masses markedly.", "Coordinates of k are in the reciprocal axes of the conventional cell.", "The remaining notes are on the crystal's structure and ground state.", "The gap in r²SCAN is typically 20 to 30% too narrow, by our tests."], "caution": "Some of these results are doubtful; see the notes after them.", "structure": {"cell": {"a": 5.014, "c": 5.453}, "sites": [["Sr", "1a", 0, 0, 0], ["Co", "1d", "1/3", "2/3", 0.5], ["I", "1f", "2/3", "1/3", 0.5], ["O", "6l", 0.376, 0.0017, 0.6944]], "relaxed_in": "r²SCAN", "starting_structure": "a calculated one, made by putting other elements into a structure from the Materials Project or the Crystallography Open Database and relaxing it with the learned potential PET-OMat"}, "values": {"electron_mass_mₑ": 3.4, "electron_masses_by_direction_mₑ": {"in the ab plane": 2.4, "along c": 16}, "electron_density_of_states_mass_mₑ": 6.1, "effective_density_of_conduction_states_at_300_K_per_cm3": 3.7e+20, "conduction_bottom_at": "near k = (0.67, −0.33, 0.07)", "distance_to_the_next_conduction_band_eV": 0.36, "hole_mass_mₑ": 14, "hole_masses_by_direction_mₑ": {"in the ab plane": 16, "along c": 11}, "hole_density_of_states_mass_mₑ": 21, "effective_density_of_valence_states_at_300_K_per_cm3": 2.4e+21, "valence_top_at": "M", "distance_to_the_next_valence_band_eV": 0.01}, "ground_state": {"method": "r²SCAN", "program": "dft", "energy_above_hull_meV_per_atom": 0, "magnetic_order": "none"}, "notes_on_the_results": {"notes": ["HSE06 puts the conduction bottom at Γ, so the electrons' masses may differ from these.", "HSE06 puts the valence top at K, so the holes' masses may differ from these.", "The gap of these bands, 2.21 eV, is well under HSE06's with spin–orbit coupling, 4.15, but HSE06 can overstate the gaps of such compounds, so either may be the nearer."], "on_the_method": {"known_error": "We have no test on bands as narrow as its electrons' and holes', whose masses depend strongly on the functional, and whose real carriers often hop as small polarons."}}, "run_times": {"this_property": ["r²SCAN single point with band energies, 4 runs (9 atoms, 81 k-points): from 8 s (bands at 1 k-point) to 49 s (bands at 162 k-points) on 4 vCPUs (Intel Xeon), summing to 95 s.", "r²SCAN single point with band energies, 2 runs (9 atoms, 81 k-points, bands at 320 k-points): 17 to 25 s each on 16 vCPUs (Intel Xeon).", "BoltzTraP2, band interpolation and Boltzmann transport (9 atoms, 5 bands, 203 irreducible k-points): 8 s on 4 vCPUs (AMD EPYC).", "Together these used 18 vCPU-minutes."]}}